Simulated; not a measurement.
{"formula": "TlSeO3", "space_group": "P2_1/c", "property": "relaxed structure and formation energy", "method": {"name": "r²SCAN", "program": "our DFT code", "known_error": "On oxides and halides in our tests, it missed measured formation enthalpies by 0.07 eV per atom and volumes by 1% on average. Its competing phases and elements may have used any of our builds. Put on one zero, their energies agreed within 0.13 meV per atom in nine of ten, but about one magnetic run in fifty ended in another state."}, "notes": ["A learned potential took the relaxation's first steps, and DFT finished it. No distortion of lower symmetry was looked for, except any that an order of spins or orbitals brings, so the crystal may be unstable against one.", "The values with spin–orbit coupling rest on a further run, with no atom moved. All the others leave it out. In our tests on six compounds, our DFT code and VASP differed by 0.01 eV per atom on average in the coupling's effect on the formation energy.", "The hull is built from a list of measured and predicted phases of these elements, in the same method. Most of those were relaxed by a learned potential and then loosely by DFT, which in a few left the potential's cell as it was.", "Without spin–orbit coupling, which lowers free atoms of Tl, Pb, Bi and Po, the cohesive energy is too high.", "A label such as Tl1 counts that element's sites, in the structure's order.", "The formation energy is relative to hcp Tl, trigonal Se and O₂ molecules.", "The gap in r²SCAN is typically 20 to 30% too narrow, by our tests."], "caution": "Some of these results are doubtful; see the notes after them.", "values": {"formation_energy_eV_per_atom": -0.854, "energy_above_hull_meV_per_atom": 0, "cohesive_energy_eV_per_atom": 3.48, "band_gap_eV": 2.03, "gap_is_direct": false, "least_direct_gap_eV": 2.29, "density_g_per_cm3": 6.68, "volume_Å3_per_atom": 16.48, "magnetic_order": "none", "formation_energy_with_spin_orbit_eV_per_atom": -0.822, "band_gap_with_spin_orbit_eV": 2.01, "least_direct_gap_with_spin_orbit_eV": 2.29, "dimensions_of_bonding": 3, "is_polar": false, "nearest_neighbours_Å": {"Se–O": 1.7, "Tl–O": 2.22}, "neighbours": {"Tl1": "6 O (2 at 2.73, 2 at 2.87 and 2 at 3.07 Å) [2 more O at 3.40 Å]", "Tl2": "6 O (2 at 2.22, 2 at 2.29 and 2 at 2.32 Å) [TlO₆ octahedron, angles 83 to 97°]", "Se": "3 O (1 at 1.70, 1 at 1.71 and 1 at 1.73 Å) [SeO₃ trigonal pyramid]", "O1": "1 Se at 1.73 Å and 2 Tl at 2.22 and 2.73 Å", "O2": "1 Se at 1.70 Å and 2 Tl at 2.32 and 2.87 Å", "O3": "1 Se at 1.71 Å and 2 Tl at 2.29 and 3.07 Å"}, "lowest_mixture_of_other_formulas": [{"formula": "Tl2(SeO3)3", "space_group": "P2_1/c", "share_of_atoms": 0.35, "formation_energy_eV_per_atom": -0.812, "structure_is_from": "the Materials Project"}, {"formula": "Tl2SeO4", "space_group": "P2_12_12_1", "share_of_atoms": 0.35, "formation_energy_eV_per_atom": -0.91, "structure_is_from": "the Materials Project"}, {"formula": "Tl2Se3O7", "space_group": "P-1", "share_of_atoms": 0.3, "formation_energy_eV_per_atom": -0.835, "structure_is_by_analogy": true}], "energy_above_that_mixture_meV_per_atom": 0}, "structure": {"cell": {"a": 5.595, "b": 6.756, "c": 10.351, "beta": 122.63}, "sites": [["Tl", "2a", 0, 0, 0], ["Tl", "2d", 0.5, 0, 0.5], ["Se", "4e", 0.2339, 0.0411, 0.7415], ["O", "4e", 0.0804, 0.6427, 0.905], ["O", "4e", 0.3129, 0.1939, 0.8896], ["O", "4e", 0.4662, 0.1258, 0.695]], "relaxed_in": "r²SCAN", "before_relaxation": {"source": "a guess, made by putting other elements into another crystal's structure, and relaxing or resizing it with learned potentials", "space_group": "P2_1/c", "cell": {"a": 5.591, "b": 6.716, "c": 10.343, "beta": 122.44}, "sites": [["Tl", "2a", 0, 0, 0], ["Tl", "2d", 0.5, 0, 0.5], ["Se", "4e", 0.2274, 0.045, 0.7375], ["O", "4e", 0.0848, 0.6467, 0.912], ["O", "4e", 0.2979, 0.1996, 0.8843], ["O", "4e", 0.4651, 0.1297, 0.6945]]}}, "notes_on_the_results": {"notes": ["Through its 6 O, each Tl shares corners with 6 Tl (Tl–O–Tl 108 to 124°) and 6 Se. Through its 3 O, Se shares corners with 6 Tl.", "Learned potentials relaxed some other structures of this formula and put them higher, and DFT didn't calculate them, so one may still be lower. The nearest is in space group P1, and is estimated to lie about 50 meV per atom higher.", "The relaxed crystal is itself among the listed phases, one built by analogy with a form of CuSeO₃.", "No moments survive from a start with parallel spins.", "The band gap is indirect, from Γ to the zone-boundary point k = (0, 0.5, 0.5). The least direct gap lies at a point near k = (0, 0.33, 0). Here k is in the reciprocal axes of the conventional cell."]}, "run_times": {"relaxation_and_ground_state": ["The learned potential PET-MAD, first guess at the structure, which DFT may not use (20 atoms): 9 s on 4 vCPUs (AMD EPYC).", "Our DFT code, r²SCAN single point, 2 runs (20 atoms): 10 s (24 k-points) and 38 s (36 k-points, spin-polarised) on 4 vCPUs (Intel Xeon).", "Our DFT code, r²SCAN relaxation, 2 runs (20 atoms): 7 s (120 k-points, 2 steps) and 11 s (36 k-points, 10 steps) on 16 vCPUs (AMD EPYC).", "Our DFT code, r²SCAN single point with band energies, 2 runs (20 atoms, 36 k-points): 9 s (bands at 39 k-points) and 15 s (bands at 75 k-points) on 16 vCPUs (Intel Xeon).", "Our DFT code, r²SCAN single point with band energies (20 atoms, 36 k-points, bands at 17 k-points): 19 s on 4 vCPUs (Intel Xeon).", "Our DFT code, r²SCAN+SOC single point with band energies (20 atoms, 24 k-points, bands at 14 k-points): 19 s on 16 vCPUs (AMD EPYC).", "Together these used 21 vCPU-minutes."]}}